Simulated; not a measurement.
{"formula": "BiSiF7", "space_group": "P2_1", "property": "Seebeck coefficient against doping and temperature", "of": {"carriers": "holes"}, "method": {"name": "Boltzmann equation at a constant relaxation time, on HSE06's bands with spin–orbit coupling, as our own script fitted them to its levels and r²SCAN's", "program": "The DFT code and BoltzTraP2 26.3.1", "known_error": "In our only tests with gaps over 1 eV in r²SCAN, on three oxides and TiCoSb, whose gaps reach 2.2 eV, it fell short of all 14 measured coefficients, typically by a third."}, "notes": ["BoltzTraP2 interpolated the bands from 176 k-points that symmetry leaves distinct, and misses further points near the edges by about 1 meV.", "Each mass is that of one parabolic band with as many holes and the same conductivity or Seebeck coefficient.", "The values without an axis are for grains of all orientations side by side. In so low a symmetry the axes are the conductivity's principal ones, which are found anew at each doping and temperature.", "While one sign of carrier conducts, the coefficient depends on how the relaxation time changes with energy, and not on its length. The second set of values has scattering in proportion to the density of states, which in doped crystals missed measurements by more, nearly always falling short, and sometimes had the wrong sign.", "The highest power factor is sought among the dopings of 10¹⁷ to 10²¹ per cm³ that give the coefficient the carriers' own sign, and leave the Fermi level within 0.5 eV of the gap.", "Doping only moves the Fermi level in the static crystal's bands, which is crude at 10²¹ per cm³. Phonon drag and polarons are left out, and whether the crystal can be so doped or so heated isn't calculated.", "The remaining notes are on the crystal's structure and ground state.", "Without spin–orbit coupling, the gap in r²SCAN of a compound of Pb, Bi or Po can be far wider than the real one, as it is in PbTe and Bi₂Te₃.", "With spin–orbit coupling a gap in r²SCAN is usually too narrow, so it needn't be nearer the real one than the gap without."], "values": {"net_doping_per_cm3": [1e+18, 1e+19, 1e+20, 1e+21], "seebeck_coefficient_microvolt_per_K": {"300 K": [620, 422, 229, 74], "600 K": [700, 502, 305, 119], "900 K": [739, 540, 342, 148]}, "seebeck_coefficient_with_scattering_by_density_of_states_microvolt_per_K": {"300 K": [574, 377, 185, 39], "600 K": [654, 455, 259, 80], "900 K": [698, 500, 302, 114]}, "seebeck_coefficient_by_axis_microvolt_per_K": {"best conducting": {"300 K": [616, 418, 225, 70], "600 K": [694, 496, 299, 111], "900 K": [729, 530, 332, 135]}, "second": {"300 K": [623, 425, 232, 83], "600 K": [711, 513, 317, 135], "900 K": [757, 559, 361, 170]}, "third": {"300 K": [644, 445, 249, 76], "600 K": [710, 512, 314, 120], "900 K": [748, 549, 351, 157]}}, "conductivity_over_relaxation_time_1e18_per_ohm_m_s": {"300 K": [0.015, 0.15, 1.4, 12], "600 K": [0.012, 0.12, 1.2, 10], "900 K": [0.01, 0.1, 1.0, 8.8]}, "conductivity_over_relaxation_time_by_axis_1e18_per_ohm_m_s": {"best conducting": {"300 K": [0.029, 0.29, 2.8, 23], "600 K": [0.024, 0.24, 2.3, 20], "900 K": [0.019, 0.19, 1.9, 16]}, "second": {"300 K": [0.011, 0.11, 1.1, 10], "600 K": [0.01, 0.1, 0.99, 9.1], "900 K": [0.0089, 0.089, 0.88, 8.2]}, "third": {"300 K": [0.0032, 0.032, 0.33, 3.3], "600 K": [0.0031, 0.031, 0.31, 2.8], "900 K": [0.0027, 0.027, 0.26, 2.3]}}, "fermi_level_below_the_valence_band_top_eV": {"300 K": [-0.13, -0.07, 0.0, 0.12], "600 K": [-0.31, -0.19, -0.06, 0.09], "900 K": [-0.51, -0.33, -0.15, 0.06]}, "conductivity_mass_in_electron_masses": {"300 K": [1.9, 1.9, 2.0, 2.3], "600 K": [2.3, 2.3, 2.3, 2.7], "900 K": [2.8, 2.8, 2.8, 3.2]}, "seebeck_mass_in_electron_masses": {"300 K": [2.7, 2.7, 2.6, 2.6], "600 K": [2.5, 2.5, 2.5, 2.2], "900 K": [2.2, 2.2, 2.2, 2.0]}, "highest_power_factor_over_relaxation_time_1e10_W_per_m_K2_s": {"300 K": 8.7, "600 K": 17, "900 K": 20}, "doping_at_that_power_factor_per_cm3": {"300 K": 3e+20, "600 K": 5e+20, "900 K": 6e+20}, "seebeck_coefficient_at_that_power_factor_microvolt_per_K": {"300 K": 145, "600 K": 172, "900 K": 186}, "gap_of_these_bands_eV": 5.95}, "structure": {"cell": {"a": 5.915, "b": 5.185, "c": 7.864, "beta": 100.4}, "sites": [["Bi", "2a", 0.1689, 0, 0.1841], ["Si", "2a", 0.2996, 0.0233, 0.7174], ["F", "2a", 0.0681, 0.8357, 0.7176], ["F", "2a", 0.1031, 0.6301, 0.0387], ["F", "2a", 0.127, 0.2921, 0.7105], ["F", "2a", 0.2535, 0.0156, 0.5013], ["F", "2a", 0.3488, 0.0452, 0.9386], ["F", "2a", 0.4739, 0.7227, 0.2852], ["F", "2a", 0.4752, 0.7674, 0.732]], "relaxed_in": "r²SCAN", "starting_structure": "a guess, made by putting other elements into another crystal's structure, and relaxing or resizing it with learned potentials"}, "ground_state": {"method": "r²SCAN", "program": "dft", "energy_above_hull_meV_per_atom": 0, "magnetic_order": "none"}, "notes_on_the_results": {"notes": ["The bands are r²SCAN's, corrected by a fit to HSE06's own levels at 38 k-points. Near the edges the fit misses a point that is left out of it by about 6 meV, on average.", "The bands have a gap of 5.95 eV, against a gap of 5.03 eV in r²SCAN with spin–orbit coupling.", "Within 0.3 eV of their top, the valence bands have maxima at Γ (one valley)."]}, "run_times": {"this_property": ["r²SCAN+SOC single point with band energies, 4 runs (18 atoms, 48 k-points): from 16 s (bands at 8 k-points) to 45 s (bands at 85 k-points) on 16 vCPUs (AMD EPYC), summing to 2.3 min.", "Gaussian-process model of a hybrid's correction to the bands, 3 runs: 2 s each on 4 vCPUs (Intel Xeon), summing to 6 s.", "HSE06+SOC single point with band energies, 2 runs (18 atoms, 18 k-points, light settings): 2.6 min (bands at 12 k-points) and 3.2 min (bands at 18 k-points) on 16 vCPUs (AMD EPYC).", "BoltzTraP2, band interpolation and Boltzmann transport (18 atoms, 16 bands, 176 irreducible k-points): 4 s on 4 vCPUs (Intel Xeon).", "BoltzTraP2, band interpolation and search for valleys (18 atoms, 16 bands, 176 irreducible k-points): 2 s on 4 vCPUs (Intel Xeon).", "Together these used 2.2 vCPU-hours."]}}